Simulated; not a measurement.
{"material": "amorphous Zn₀.₆Ti₀.₄O₁.₄ on Si", "family": "amorphous insulators on silicon, germanium and other cubic channels", "design": {"channel": "Si", "host": "Zn", "guest": "Ti", "share": 0.4, "nitrogen": 0}, "what": "one cell of amorphous Zn₀.₆Ti₀.₄O₁.₄", "formula": "Ti20Zn30O70", "method": "Quenched from the melt with the learned potential PET-MAD, which also gave the vibrations, and relaxed with its cell in r²SCAN (our DFT code). The gap with vibrations is from one snapshot, so its difference from the gap at rest is noisy. A gap is at Γ. It passes over one filled level for every 20 anions, and up to as many empty ones that are spread over fewer than ten atoms. The optical permittivity is from r²SCAN in VASP.", "check_against_measurements": {"summary": "This method failed its check, against internal photoemission from one group on 12 channels and photoemission from seven groups on silicon. Between channels, a change in the insulator's conduction edge over the channel's valence edge was 0.68 eV off (root mean square), where 0.5 was allowed and predicting no change gives 0.70. A change of insulator was 0.69 eV off for electrons, against 0.64, and 0.87 for holes, against 0.92. Without silica, both were about twice as far off as predicting no change. Against internal photoemission, the conduction edges of insulators other than silica lay 0.5 eV too low on silicon, on average, and 0.5 eV too high on germanium. Barriers for holes were 0.7 eV too high on average, and Al₂O₃'s and HfO₂'s on silicon 0.9 to 2.3 eV too high. Nine of the alloy channels weren't compared, SiGe among them. The channel's gap, which the barrier for electrons subtracts, is unchecked, as are the density, the permittivity and the bonds.", "properties": {}}, "caveats": ["By our own rule, a cell is partly crystallised if its cations' strongest Bragg peak is over half a perfect crystal's. Glassy ones have 0.15 to 0.4 of it, and some lie between.", "The hybrid's gaps of these glasses can miss those of real films by about 2 eV either way. Silica's is 9.9 eV against a measured 8.9 (Afanas'ev and Stesmans, 2000)."], "quench_ps": 15.6, "partly_crystallised": false, "density_g_cm3": 4.533, "optical_permittivity_zz": 4.274, "gap_ev": {"r2scan": 3.113, "hse06": 4.366, "dielectric_dependent_pbe0": 4.953, "dielectric_dependent_pbe0_with_vibrations": 4.797}, "cations": {"Ti": {"anions_around": 5.35, "median_bond_angstrom": 1.926}, "Zn": {"anions_around": 4.4, "median_bond_angstrom": 2.015}}, "largest_force_left_ev_angstrom": 0.06, "structure_from_learned_potential": {"lattice_angstrom": [[11.369, 0.0, 0.0], [0.0, 11.369, 0.0], [0.0, 0.0, 11.369]], "sites_fractional": [["Zn", 0.8093, 0.6273, 0.9624], ["Ti", 0.8001, 0.1938, 0.0996], ["Zn", 0.3626, 0.7149, 0.6178], ["Ti", 0.102, 0.9723, 0.4654], ["Zn", 0.6785, 0.9094, 0.011], ["O", 0.1948, 0.7059, 0.1331], ["O", 0.4274, 0.673, 0.0243], ["O", 0.8259, 0.4333, 0.514], ["O", 0.3511, 0.3381, 0.4494], ["Zn", 0.499, 0.7382, 0.1644], ["O", 0.7928, 0.6897, 0.6749], ["Zn", 0.7602, 0.7259, 0.2076], ["O", 0.1869, 0.8407, 0.5024], ["O", 0.3051, 0.0087, 0.0565], ["Zn", 0.0492, 0.7778, 0.0746], ["Ti", 0.7388, 0.8135, 0.7625], ["O", 0.9822, 0.5161, 0.7286], ["Ti", 0.0827, 0.3862, 0.686], ["O", 0.5004, 0.8726, 0.9501], ["Zn", 0.2815, 0.7477, 0.9778], ["O", 0.4009, 0.881, 0.5647], ["O", 0.5455, 0.5573, 0.8467], ["O", 0.5119, 0.067, 0.6937], ["O", 0.7487, 0.9172, 0.6206], ["O", 0.7375, 0.193, 0.7086], ["O", 0.6175, 0.8328, 0.4512], ["Zn", 0.251, 0.2431, 0.5393], ["O", 0.1255, 0.6761, 0.3493], ["Zn", 0.1627, 0.322, 0.0574], ["O", 0.8123, 0.0149, 0.0604], ["O", 0.1707, 0.4451, 0.8246], ["O", 0.4426, 0.5849, 0.5022], ["Zn", 0.047, 0.5382, 0.9037], ["O", 0.9821, 0.6977, 0.9299], ["O", 0.1239, 0.3999, 0.5318], ["O", 0.2601, 0.4871, 0.2841], ["O", 0.8164, 0.2071, 0.9382], ["O", 0.6405, 0.8425, 0.1674], ["Ti", 0.1439, 0.5654, 0.2164], ["Zn", 0.8662, 0.0444, 0.8976], ["O", 0.4269, 0.2336, 0.1961], ["Zn", 0.9626, 0.7182, 0.3379], ["Zn", 0.5031, 0.4294, 0.4601], ["Ti", 0.9145, 0.4414, 0.1184], ["Zn", 0.3115, 0.3226, 0.283], ["Zn", 0.3316, 0.0036, 0.6599], ["Ti", 0.0288, 0.8307, 0.8333], ["Ti", 0.6097, 0.1289, 0.801], ["Zn", 0.2205, 0.0628, 0.1984], ["O", 0.2212, 0.6207, 0.5813], ["O", 0.7961, 0.9719, 0.3748], ["O", 0.593, 0.3609, 0.3269], ["O", 0.9673, 0.2806, 0.7156], ["Ti", 0.097, 0.7138, 0.5478], ["O", 0.8778, 0.8833, 0.8226], ["O", 0.0434, 0.0264, 0.8299], ["Zn", 0.2428, 0.7917, 0.2952], ["Ti", 0.8619, 0.5515, 0.6313], ["O", 0.7637, 0.1918, 0.483], ["O", 0.7824, 0.5749, 0.1304], ["O", 0.797, 0.7127, 0.3749], ["O", 0.2941, 0.0078, 0.8245], ["Ti", 0.556, 0.2028, 0.2759], ["Ti", 0.5058, 0.7238, 0.8588], ["O", 0.3613, 0.7229, 0.7988], ["Ti", 0.4071, 0.0012, 0.9373], ["Zn", 0.4928, 0.2727, 0.0328], ["O", 0.7817, 0.3581, 0.1689], ["O", 0.9792, 0.2678, 0.3955], ["O", 0.7026, 0.7472, 0.9144], ["O", 0.4042, 0.382, 0.7487], ["Zn", 0.4405, 0.5097, 0.9927], ["O", 0.0731, 0.768, 0.7016], ["Zn", 0.5262, 0.6952, 0.4044], ["O", 0.585, 0.3616, 0.5941], ["Zn", 0.814, 0.0698, 0.6256], ["Ti", 0.798, 0.8448, 0.4684], ["O", 0.7513, 0.4362, 0.7234], ["Zn", 0.982, 0.4381, 0.4262], ["Zn", 0.8447, 0.3396, 0.8384], ["O", 0.5599, 0.4283, 0.0849], ["O", 0.2407, 0.9664, 0.3321], ["Zn", 0.0312, 0.2211, 0.2401], ["O", 0.5222, 0.0623, 0.3532], ["Ti", 0.7371, 0.3183, 0.5892], ["Ti", 0.2825, 0.3306, 0.8366], ["O", 0.1521, 0.8545, 0.9456], ["Ti", 0.565, 0.4196, 0.7605], ["O", 0.9696, 0.843, 0.4826], ["Ti", 0.1581, 0.0461, 0.9517], ["O", 0.2013, 0.257, 0.7053], ["O", 0.0281, 0.0313, 0.3354], ["O", 0.4124, 0.7905, 0.3024], ["O", 0.5764, 0.793, 0.7286], ["Zn", 0.6344, 0.9403, 0.308], ["O", 0.3447, 0.3706, 0.9869], ["O", 0.9706, 0.6043, 0.5152], ["Zn", 0.2748, 0.5037, 0.4701], ["O", 0.5975, 0.304, 0.8559], ["O", 0.8878, 0.4718, 0.9521], ["O", 0.8689, 0.141, 0.2382], ["O", 0.6881, 0.9971, 0.8479], ["Zn", 0.0696, 0.1302, 0.6917], ["O", 0.0734, 0.0365, 0.0856], ["O", 0.1934, 0.2051, 0.934], ["Ti", 0.8968, 0.1335, 0.406], ["O", 0.9706, 0.0702, 0.5544], ["O", 0.4987, 0.131, 0.9372], ["Ti", 0.6507, 0.4714, 0.2022], ["O", 0.9743, 0.2934, 0.0928], ["O", 0.5844, 0.6065, 0.2601], ["O", 0.1923, 0.2327, 0.2044], ["Zn", 0.93, 0.9755, 0.186], ["O", 0.9897, 0.5022, 0.2622], ["Zn", 0.5652, 0.917, 0.6008], ["Zn", 0.3998, 0.9396, 0.3989], ["O", 0.1023, 0.4887, 0.0701], ["O", 0.2036, 0.0778, 0.5608], ["O", 0.9294, 0.8026, 0.1856], ["O", 0.6437, 0.1729, 0.146]]}, "structure_after_r2scan": {"lattice_angstrom": [[11.732, -0.247, 0.33], [-0.247, 11.144, -0.083], [0.33, -0.083, 11.331]], "sites_fractional": [["Zn", 0.822, 0.628, 0.9708], ["Ti", 0.8055, 0.1896, 0.1045], ["Zn", 0.3621, 0.7003, 0.6063], ["Ti", 0.0624, 0.9764, 0.4743], ["Zn", 0.7043, 0.9012, 0.0259], ["O", 0.1963, 0.722, 0.1295], ["O", 0.4334, 0.677, 0.0278], ["O", 0.8381, 0.4284, 0.5187], ["O", 0.3468, 0.3377, 0.4405], ["Zn", 0.5025, 0.7349, 0.1695], ["O", 0.7926, 0.6893, 0.6681], ["Zn", 0.7555, 0.7221, 0.2202], ["O", 0.178, 0.8651, 0.491], ["O", 0.302, 0.0422, 0.0155], ["Zn", 0.0512, 0.7823, 0.0743], ["Ti", 0.7402, 0.8089, 0.7736], ["O", 0.9865, 0.5276, 0.7266], ["Ti", 0.0865, 0.3987, 0.6857], ["O", 0.4233, 0.8622, 0.9128], ["Zn", 0.2913, 0.7892, 0.9996], ["O", 0.3973, 0.877, 0.5667], ["O", 0.5465, 0.5491, 0.8547], ["O", 0.5228, 0.0448, 0.7438], ["O", 0.736, 0.9149, 0.6308], ["O", 0.7335, 0.1938, 0.7135], ["O", 0.6146, 0.8259, 0.4631], ["Zn", 0.2357, 0.2436, 0.5271], ["O", 0.1211, 0.6917, 0.3447], ["Zn", 0.1798, 0.3398, 0.0597], ["O", 0.8332, 0.0099, 0.06], ["O", 0.175, 0.465, 0.818], ["O", 0.4362, 0.5743, 0.4992], ["Zn", 0.0525, 0.5452, 0.9063], ["O", 0.9848, 0.7027, 0.9295], ["O", 0.1221, 0.3995, 0.5259], ["O", 0.2549, 0.496, 0.2767], ["O", 0.8013, 0.1996, 0.9383], ["O", 0.6454, 0.8424, 0.1774], ["Ti", 0.1452, 0.5767, 0.2138], ["Zn", 0.8778, 0.0425, 0.8951], ["O", 0.427, 0.2184, 0.1965], ["Zn", 0.9519, 0.6905, 0.3392], ["Zn", 0.4984, 0.4166, 0.472], ["Ti", 0.9141, 0.4382, 0.1243], ["Zn", 0.316, 0.3315, 0.2744], ["Zn", 0.2691, 0.9644, 0.6298], ["Ti", 0.0333, 0.8393, 0.8301], ["Ti", 0.6294, 0.1211, 0.8354], ["Zn", 0.2923, 0.0905, 0.1806], ["O", 0.2155, 0.6301, 0.5585], ["O", 0.7986, 0.961, 0.3865], ["O", 0.59, 0.3562, 0.3295], ["O", 0.9753, 0.287, 0.7281], ["Ti", 0.0976, 0.7217, 0.537], ["O", 0.8862, 0.8781, 0.8053], ["O", 0.042, 0.0314, 0.8325], ["Zn", 0.244, 0.8107, 0.2927], ["Ti", 0.8672, 0.5514, 0.6359], ["O", 0.7641, 0.1945, 0.4832], ["O", 0.7849, 0.5711, 0.1359], ["O", 0.7914, 0.7003, 0.3857], ["O", 0.2781, 0.0273, 0.7893], ["Ti", 0.5559, 0.1971, 0.2751], ["Ti", 0.4818, 0.7066, 0.851], ["O", 0.3629, 0.6735, 0.7733], ["Ti", 0.4027, 0.0155, 0.8759], ["Zn", 0.4818, 0.2695, 0.0262], ["O", 0.7778, 0.3541, 0.1725], ["O", 0.9863, 0.2667, 0.3721], ["O", 0.7188, 0.7443, 0.9259], ["O", 0.4111, 0.3709, 0.75], ["Zn", 0.4469, 0.5097, 0.0079], ["O", 0.093, 0.7853, 0.696], ["Zn", 0.5221, 0.6916, 0.4044], ["O", 0.593, 0.37, 0.5962], ["Zn", 0.8023, 0.0695, 0.6243], ["Ti", 0.788, 0.8331, 0.4822], ["O", 0.76, 0.434, 0.7293], ["Zn", 0.9901, 0.4331, 0.4243], ["Zn", 0.8462, 0.3392, 0.8434], ["O", 0.5569, 0.4217, 0.0922], ["O", 0.2809, 0.9803, 0.302], ["Zn", 0.0462, 0.1871, 0.2154], ["O", 0.5328, 0.0623, 0.3651], ["Ti", 0.7375, 0.3194, 0.5943], ["Ti", 0.2743, 0.3427, 0.8303], ["O", 0.1477, 0.8688, 0.9454], ["Ti", 0.5633, 0.4115, 0.7674], ["O", 0.9584, 0.8429, 0.4981], ["Ti", 0.1563, 0.0593, 0.9544], ["O", 0.2027, 0.2756, 0.6977], ["O", 0.0277, 0.0286, 0.334], ["O", 0.4103, 0.7786, 0.3093], ["O", 0.5809, 0.7836, 0.7433], ["Zn", 0.6439, 0.9416, 0.3242], ["O", 0.3453, 0.3724, 0.9858], ["O", 0.975, 0.6064, 0.5098], ["Zn", 0.2744, 0.5043, 0.4569], ["O", 0.5944, 0.3013, 0.8676], ["O", 0.8974, 0.4687, 0.9586], ["O", 0.8616, 0.1283, 0.2419], ["O", 0.6989, 0.9806, 0.8689], ["Zn", 0.0662, 0.1396, 0.6983], ["O", 0.0691, 0.0517, 0.0883], ["O", 0.1798, 0.2262, 0.9245], ["Ti", 0.8924, 0.1403, 0.4004], ["O", 0.9544, 0.082, 0.555], ["O", 0.5113, 0.1147, 0.957], ["Ti", 0.6499, 0.4671, 0.2027], ["O", 0.9636, 0.2868, 0.0987], ["O", 0.5881, 0.6064, 0.2601], ["O", 0.202, 0.2411, 0.1947], ["Zn", 0.9297, 0.965, 0.1898], ["O", 0.9874, 0.5145, 0.2632], ["Zn", 0.5537, 0.9051, 0.6204], ["Zn", 0.4051, 0.9376, 0.3977], ["O", 0.1049, 0.4948, 0.071], ["O", 0.1729, 0.0848, 0.5602], ["O", 0.9298, 0.7915, 0.1916], ["O", 0.652, 0.1571, 0.1555]]}, "run_times": ["r²SCAN and HSE06 on the channel's crystal in our DFT code (8 atoms): 26 s on 16 vCPUs (Intel Xeon).", "melt, quench and vibrations of the glass with PET-MAD, 6 runs (120 atoms): 2,623 to 2,769 s each on 4 vCPUs (AMD EPYC).", "r²SCAN relaxation of the glass in our DFT code, 6 runs (120 atoms): 228 to 1,535 s each on 16 vCPUs (AMD EPYC, Intel Xeon).", "levels of the glass in our DFT code, once with HSE06 and twice with dielectric-dependent PBE0, 6 runs (120 atoms): 412 to 1,030 s each on 16 vCPUs (AMD EPYC, Intel Xeon).", "melt and quench of the insulator on the channel with PET-MAD, 10 runs (236 atoms): 575 to 1,699 s each on 16 vCPUs (AMD EPYC, Intel Xeon).", "r²SCAN relaxation of the stack in our DFT code, 10 runs (236 atoms): 108 to 435 s each on 16 vCPUs (AMD EPYC, Intel Xeon)."]}